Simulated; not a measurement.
{"property": "core-level binding energies and their shifts (XPS)", "surface": "bare monoclinic HfO₂(001)", "species": "ZrCl4 (zirconium tetrachloride), adsorbed whole. Its Zr is bonded to 2 O of the surface; 2 of its Cl are each bonded to 1 Hf of the surface; 1 of its Cl is bonded to 2 Hf of the surface. Within the slab 2 Hf–O bonds opened and 1 Hf–O bond formed.", "structure_from": "r²SCAN+rVV10 in our DFT code relaxed it, after a search with a learned potential. It's the lowest structure found in which the adsorbate stays whole, and its reactions, which may lead lower, weren't searched for. In that functional it lies at -4.40 eV from the clean slab and the free adsorbate.", "series": ["Core levels after adsorption of compounds of Zr on bare monoclinic HfO₂(001), changing the ligands", "Core levels after adsorption of the compounds MCl4 on bare monoclinic HfO₂(001), changing the central atom M", "Core levels after adsorption of ZrCl4 on bare HfO₂, changing its form and face", "Core levels after adsorption of ZrCl4 on monoclinic HfO₂(001), changing how the surface is ended"], "slab": "The slab was cut from the bulk crystal, with 4 trilayers, of which the lowest is held. Its back is bare and relaxed. Here its cell has 64 O, 32 Hf, Zr and 4 Cl in all, on 1.06 nm², which makes 0.95 of the added species per nm². The clean face is metastable, as a rearranged form of a slab of 96 atoms lies about 0.4 eV lower in r²SCAN+rVV10.", "definition": "A binding energy is the energy that takes one electron out of that atom's core shell, with the other electrons relaxed and the nuclei held, as in the main line of an X-ray photoelectron spectrum (XPS). It counts from the clean face's vacuum level, with the substrate's own lines held where they are on the clean face, as spectra are aligned in practice. A measured spectrum counts from the sample's Fermi level, and so lies several eV lower, so it's the distances between the lines here, the substrate's included, that compare with one. A shift is this line less the other, so that a positive one is a higher binding energy. Its initial-state part is the change in the depth of the shell's Kohn–Sham level without a hole, and its final-state part is the rest, which is negative where the hole is better screened. Satellites, multiplets and vibrations are left out.", "method": "Plane-wave PAW DFT in VASP 6.6.1, in r²SCAN, HSE06 and PBEsol, all on that one structure, with a cutoff of 450 eV, real-space projectors, Gaussian smearing of 0.05 eV, the Γ point, and the Coulomb kernel cut off across the vacuum. The PAW files are O, Hf_sv_GW, Zr_sv and Cl_GW. Each energy is the difference of two self-consistent total energies, with and without the hole (ΔSCF). The hole is spherical and has no spin, and the rest of the core is frozen. The runs have no spin. The electron leaves the slab. Our own classical correction turns the thin slab, with a hole in every cell, into a thick solid with one hole. It treats the hole as a charge in a layered dielectric (after Komsa and Pasquarello, Phys. Rev. Lett. 110, 095505, 2013), whose permittivity is the slab's own answer to a field in r²SCAN. With a hole the bands' fillings are held, with few or no empty bands, so VASP's warnings of too few bands and of their order are expected. The energy is minimised until a step gains under 3 meV, or for at most 16 steps (twice, if those still gain over 30), in PBEsol from the ground state's orbitals, and then in each other functional from the last one's. That aims at the state which grows out of the ground state, though where the hole pulls an empty level down, electrons can drift into it. Charges are Bader's, from critic2, and count the hole's own. They're only a rough guide to a shift, since a hole makes its atom's basin swell, and the border between two atoms of one element moves easily. So a species' gain of Bader electrons overstates what the hole draws from the slab, most of all where its atom is bonded to the surface. A bond here is a distance within about 0.4 Å of the sum of two covalent radii.", "scale": "The calculation gives only differences, so each functional is made to match one measured line of each element, which no shift depends on: Zr 3d5/2 at 178.8 eV from the Fermi level in zirconium (as given by the X-Ray Data Booklet), with HSE06 made to match r²SCAN on ZrCl4 gas instead; Cl 2p3/2 at 207.39 eV in HCl gas (as given by Beach, 1985); Hf 4f7/2 at 14.2 eV from the Fermi level in hafnium (as given by the X-Ray Data Booklet), with HSE06 made to match r²SCAN on HfCl4 gas instead; O 1s at 539.9 eV in H2O gas (as given by Ozaki et al., 2016). ", "known_errors": "Our lab check was on OH, water and small molecules on oxides, half of them on TiO₂. r²SCAN missed 14 measured shifts between two lines of one element in one sample by 0.30 eV on average, or 11% of their mean size (HSE06 by 0.31 eV and PBEsol by 0.29 eV), and by 1.1 at most, and had the right sign in 14 of the 14 of 0.2 eV or more. It missed 4 distances between lines of unlike elements by 0.34 eV on average, or 0.16% (HSE06 by 0.26 eV and PBEsol by 0.53 eV), and by 0.5 at most. That met our own marks. It had no case like this one, with such a species on this sort of substrate, so these values' errors may be larger. A transition metal's own line in a compound is less sure: r²SCAN missed 6 measured shifts of Ti, Cr, Fe and Co between gases by 0.45 eV on average, or 18% (HSE06 by 0.30 eV). The scale of Zr and Hf is set in a metallic crystal, and carries over to other materials less well. On such scales r²SCAN's binding energies of gases were off from measurements by -0.1 to +0.1 eV for Sn, -1.2 to -0.3 eV for Ti, -1.1 to -0.3 eV for Cr, +0.3 to +0.4 eV for Fe and +0.2 to +0.9 eV for Co (at most 0.3%), and no other element was tested. A distance between such a line and another element's has that error too, and shifts between like compounds should be surer. On the molecules by which we chose the PAW files, r²SCAN's shifts differed on average from those of all-electron PySCF, whose whole core relaxes, by 0.05 eV for Zr (2%; 4 molecules; 0.05 eV in the final-state part alone), 0.09 eV for Cl (3%; 7 molecules; 0.03 eV in the final-state part alone), 0.04 eV for Hf (2%; 3 molecules; 0.25 eV in the final-state part alone) and 0.03 eV for O (2%; 8 molecules; 0.05 eV in the final-state part alone). In tests on a few insulators and semiconductors, a line moved by 0.03 eV on average and 0.16 at most with the holes twice as far apart, at the same coverage (21 holes, in PBEsol); by 0.03 eV on average and 0.10 at most with a thicker slab (9 holes, in PBEsol); by 0.01 eV on average and 0.08 at most with a finer k-mesh (15 holes, in PBEsol); by 0.03 eV on average and 0.13 at most with a cutoff of 600 eV and exact projectors (9 holes, in r²SCAN). Between our thin slabs of one compound, the distance of the substrate's own lines from each other varies by up to about 0.4 eV (0.7 in SrTiO₃). No shift of a surface species from a free molecule was checked against measurements, and such a one also has the error of the face's vacuum level. The lines are for this coverage, and include the field of the species in the other cells. In three PBEsol tests outside metals, a quarter of the coverage moved a line by 0.14 to 0.37 eV, or 14 to 27% of the species' change to the vacuum level. A line also depends on its structure: bonds 0.02 Å shorter moved one molecule's Hf 4f by 0.22 eV.", "doubts_on_the_structure": ["It counts as whole, but has 1 Zr–Cl bond stretched by over 18%, and so has gone part of the way to a reaction."], "not_calculated": "The lines of 1 further sort of atom in or beside the species.", "substrate": {"about": "Its own lines are of a hole on one atom near the clean slab's middle, which is only 5 Å under its outermost atoms, moved by their initial-state shifts to the mean of that element's atoms there.", "binding_energy_eV": {"Hf 4f7/2": {"r²SCAN": 22.11, "HSE06": 22.1, "PBEsol": 21.76}, "O 1s": {"r²SCAN": 536.05, "HSE06": 536.04, "PBEsol": 536.18}}, "standard_deviation_of_those_atoms'_levels_in_r²SCAN_eV": {"Hf": 0.02, "O": 0.19}, "electronic_permittivity_in_the_slab's_middle_in_r²SCAN": 4.2, "change_of_the_vacuum_level_from_the_clean_face's_in_r²SCAN_eV": 0.82}, "lines": [{"line": "Zr 3d5/2", "atom": "Zr1", "which_is": "Zr in ZrCl4, bonded to 4 Cl, and to 2 O of the surface", "atoms_like_it_with_itself": 1, "bond_lengths_ang": {"Cl": [2.37, 2.5, 2.63, 2.76], "surface O": [2.0, 2.01]}, "height_over_the_clean_face's_outermost_heavy_atom_ang": 1.5, "binding_energy_eV": {"r²SCAN": 187.6, "HSE06": 187.62, "PBEsol": 187.21}, "shifts": [{"from": "free ZrCl4's Zr bonded to 4 Cl", "eV": {"r²SCAN": -1.75, "HSE06": -1.73, "PBEsol": -1.75}, "initial-state_part_in_r²SCAN_eV": -0.54, "final-state_part_in_r²SCAN_eV": -1.21}], "in_r²SCAN": {"bader_charge_without_and_with_the_hole_e": [2.48, 2.44], "species'_gain_of_bader_electrons_with_the_hole": 0.47, "correction_for_the_hole's_images_already_included_eV": 3.31}}, {"line": "Cl 2p3/2", "atom": "Cl2", "which_is": "Cl in ZrCl4, bonded to Zr, and to 2 Hf of the surface", "atoms_like_it_with_itself": 1, "bond_lengths_ang": {"Zr": [2.76], "surface Hf": [2.63, 2.94]}, "height_over_the_clean_face's_outermost_heavy_atom_ang": 0.6, "binding_energy_eV": {"r²SCAN": 205.03, "HSE06": 205.06, "PBEsol": 205.01}, "shifts": [{"from": "free ZrCl4's Cl bonded to Zr", "eV": {"r²SCAN": -0.97, "HSE06": -0.97, "PBEsol": -1.0}, "initial-state_part_in_r²SCAN_eV": 0.32, "final-state_part_in_r²SCAN_eV": -1.29}], "in_r²SCAN": {"bader_charge_without_and_with_the_hole_e": [-0.7, 0.0], "species'_gain_of_bader_electrons_with_the_hole": 0.2, "correction_for_the_hole's_images_already_included_eV": 3.16}}, {"line": "Cl 2p3/2", "atom": "Cl3", "which_is": "Cl in ZrCl4, bonded to Zr, and to Hf of the surface", "atoms_like_it_with_itself": 2, "bond_lengths_ang": {"Zr": [2.63], "surface Hf": [2.55]}, "height_over_the_clean_face's_outermost_heavy_atom_ang": 1.9, "binding_energy_eV": {"r²SCAN": 204.13, "HSE06": 204.16, "PBEsol": 204.18}, "shifts": [{"from": "free ZrCl4's Cl bonded to Zr", "eV": {"r²SCAN": -1.87, "HSE06": -1.86, "PBEsol": -1.83}, "initial-state_part_in_r²SCAN_eV": -0.74, "final-state_part_in_r²SCAN_eV": -1.13}], "in_r²SCAN": {"bader_charge_without_and_with_the_hole_e": [-0.64, 0.05], "species'_gain_of_bader_electrons_with_the_hole": 0.22, "range_of_the_like_atoms'_initial-state_shifts_from_this_one_eV": [0.0, 0.22], "correction_for_the_hole's_images_already_included_eV": 3.33}}, {"line": "Cl 2p3/2", "atom": "Cl4", "which_is": "Cl in ZrCl4, bonded to Zr", "atoms_like_it_with_itself": 1, "bond_lengths_ang": {"Zr": [2.37]}, "height_over_the_clean_face's_outermost_heavy_atom_ang": 3.8, "binding_energy_eV": {"r²SCAN": 203.7, "HSE06": 203.73, "PBEsol": 203.76}, "shifts": [{"from": "free ZrCl4's Cl bonded to Zr", "eV": {"r²SCAN": -2.3, "HSE06": -2.3, "PBEsol": -2.25}, "initial-state_part_in_r²SCAN_eV": -1.24, "final-state_part_in_r²SCAN_eV": -1.06}], "in_r²SCAN": {"bader_charge_without_and_with_the_hole_e": [-0.62, 0.09], "species'_gain_of_bader_electrons_with_the_hole": 0.27, "correction_for_the_hole's_images_already_included_eV": 3.6}}, {"line": "Hf 4f7/2", "atom": "Hf5", "which_is": "surface Hf bonded to 4 O, and to 2 Cl of the species", "atoms_like_it_with_itself": 1, "bond_lengths_ang": {"O": [1.91, 1.96, 2.11, 2.17], "species Cl": [2.63, 2.78]}, "height_over_the_clean_face's_outermost_heavy_atom_ang": -0.8, "binding_energy_eV": {"r²SCAN": 22.41, "HSE06": 22.41, "PBEsol": 22.04}, "shifts": [{"from": "the substrate's own line", "eV": {"r²SCAN": 0.29, "HSE06": 0.31, "PBEsol": 0.28}, "initial-state_part_in_r²SCAN_eV": 0.21, "final-state_part_in_r²SCAN_eV": 0.08}], "in_r²SCAN": {"bader_charge_without_and_with_the_hole_e": [2.54, 2.65], "correction_for_the_hole's_images_already_included_eV": 3.03}}, {"line": "O 1s", "atom": "O6", "which_is": "surface O bonded to 2 Hf, and to Zr of the species", "atoms_like_it_with_itself": 1, "bond_lengths_ang": {"Hf": [2.02, 2.51], "species Zr": [2.01]}, "height_over_the_clean_face's_outermost_heavy_atom_ang": 0.1, "binding_energy_eV": {"r²SCAN": 535.58, "HSE06": 535.56, "PBEsol": 535.7}, "shifts": [{"from": "the substrate's own line", "eV": {"r²SCAN": -0.47, "HSE06": -0.48, "PBEsol": -0.48}, "initial-state_part_in_r²SCAN_eV": -0.37, "final-state_part_in_r²SCAN_eV": -0.1}], "in_r²SCAN": {"bader_charge_without_and_with_the_hole_e": [-1.29, -0.79], "correction_for_the_hole's_images_already_included_eV": 3.16}}, {"line": "O 1s", "atom": "O7", "which_is": "surface O bonded to 2 Hf, and to Zr of the species", "atoms_like_it_with_itself": 1, "bond_lengths_ang": {"Hf": [2.08, 2.13], "species Zr": [2.0]}, "height_over_the_clean_face's_outermost_heavy_atom_ang": 0.2, "binding_energy_eV": {"r²SCAN": 536.09, "HSE06": 536.11, "PBEsol": 536.21}, "shifts": [{"from": "the substrate's own line", "eV": {"r²SCAN": 0.05, "HSE06": 0.07, "PBEsol": 0.03}, "initial-state_part_in_r²SCAN_eV": -0.01, "final-state_part_in_r²SCAN_eV": 0.06}], "in_r²SCAN": {"bader_charge_without_and_with_the_hole_e": [-1.28, -0.79], "correction_for_the_hole's_images_already_included_eV": 3.15}}, {"line": "Hf 4f7/2", "atom": "Hf8", "which_is": "surface Hf bonded to 6 O, and to Cl of the species", "atoms_like_it_with_itself": 1, "bond_lengths_ang": {"O": [1.99, 2.07, 2.08, 2.18, 2.18, 2.22], "species Cl": [2.94]}, "height_over_the_clean_face's_outermost_heavy_atom_ang": -1.1, "binding_energy_eV": {"r²SCAN": 22.28, "HSE06": 22.27, "PBEsol": 21.9}, "shifts": [{"from": "the substrate's own line", "eV": {"r²SCAN": 0.16, "HSE06": 0.17, "PBEsol": 0.15}, "initial-state_part_in_r²SCAN_eV": 0.08, "final-state_part_in_r²SCAN_eV": 0.08}], "in_r²SCAN": {"bader_charge_without_and_with_the_hole_e": [2.63, 2.76], "correction_for_the_hole's_images_already_included_eV": 3.01}}, {"line": "Hf 4f7/2", "atom": "Hf9", "which_is": "surface Hf bonded to 5 O, and to Cl of the species", "atoms_like_it_with_itself": 1, "bond_lengths_ang": {"O": [1.95, 2.02, 2.11, 2.13, 2.51], "species Cl": [2.55]}, "height_over_the_clean_face's_outermost_heavy_atom_ang": -0.6, "binding_energy_eV": {"r²SCAN": 22.33, "HSE06": 22.33, "PBEsol": 21.97}, "shifts": [{"from": "the substrate's own line", "eV": {"r²SCAN": 0.22, "HSE06": 0.23, "PBEsol": 0.21}, "initial-state_part_in_r²SCAN_eV": 0.12, "final-state_part_in_r²SCAN_eV": 0.1}], "in_r²SCAN": {"bader_charge_without_and_with_the_hole_e": [2.6, 2.72], "correction_for_the_hole's_images_already_included_eV": 3.07}}], "agreement_of_the_functionals": {"shifts_whose_sign_they_agree_on": 8, "shifts_whose_sign_they_disagree_on": 0, "other_shifts_within_0.1_eV_of_zero_in_one_or_more": 1, "their_mean_span": "0.03 eV, or 3% of the shifts' mean size"}, "clean_face's_top_atoms'_binding_energies_in_r²SCAN_eV": ["O bonded to 2 Hf, 0.3 Å deep: 535.15", "Hf bonded to 5 O, 0.9 Å deep: 22.14", "Hf bonded to 6 O, 1.1 Å deep: 21.97", "O bonded to 3 Hf, 1.7 Å deep: 536.33", "O bonded to 4 Hf, 2.0 Å deep: 536.36", "O bonded to 4 Hf, 2.6 Å deep: 536.13"], "structure": {"about": "In Å, with z along the outward normal. The atoms with lines are numbered, and the rest of the species and the slab's nearest atoms follow.", "cell_ang": [[10.179, 0.0, 0.0], [0.0, 10.368, 0.0], [0.0, 0.0, 24.0]], "atoms": ["Zr1 0.00 0.00 0.00", "Cl2 -2.01 -1.65 -0.91", "Cl3 2.58 0.28 0.40", "Cl4 -0.13 -0.49 2.31", "Hf5 -3.32 0.21 -2.24", "O6 0.62 1.31 -1.39", "O7 0.76 -1.37 -1.23", "Hf8 0.12 -2.80 -2.59", "Hf9 2.41 -0.32 -2.07", "Cl -2.12 1.34 0.01", "O -4.64 1.33 -1.43", "O 4.04 -1.36 -1.82", "O -1.92 1.29 -3.09", "O 0.98 -4.18 -1.46", "O 3.13 1.29 -3.06", "Hf -0.37 2.53 -2.64", "O -1.60 -3.84 -3.07", "O -3.69 -1.49 -3.45", "O 1.61 -1.57 -3.59", "O -4.26 1.02 -4.02", "O 1.00 -4.13 -4.08", "O -0.92 -1.73 -4.25", "O 0.74 1.11 -4.10", "O -1.44 3.92 -1.75", "O 1.19 -6.71 -3.54", "Hf 2.20 -5.30 -2.45", "Hf -5.57 2.61 -2.62", "O -4.14 -4.12 -1.50", "Hf -2.72 2.11 -4.94", "Hf 2.51 -3.01 -4.99", "Hf -2.48 -2.92 -4.85", "O -5.97 -1.96 -4.54", "Hf -4.91 -0.49 -5.31", "O 3.44 -3.96 -3.18"]}, "run_times": ["the ground state of a slab in VASP, in PBEsol and then r²SCAN and then HSE06, with its answer to a field (101 atoms): 2,338 s on 16 vCPUs (AMD EPYC).", "a core hole of a slab in VASP, in PBEsol and then r²SCAN and then HSE06, 9 runs (101 atoms): 1,102 to 2,144 s each on 16 vCPUs (AMD EPYC, Intel Xeon)."]}